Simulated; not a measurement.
{"formula": "ZnBeS2", "space_group": "Cm", "property": "band gap", "method": {"name": "HSE06, without phonons or spin–orbit coupling, but for the values that name the coupling", "program": "dft"}, "notes": ["HSE06's band edges were sought on its k-mesh, at points where the ground state's bands lie at or near their edges, and where its own levels pointed to a narrower gap. So a place that symmetry doesn't fix is usually taken from those bands, and is only rough.", "Coordinates of k are in the reciprocal axes of the conventional cell."], "values": {"band_gap_eV": 4.08, "gap_type": "indirect", "valence_top_at": "Γ", "conduction_bottom_at": "zone-boundary point k = (0.5, 0.5, −0.5)", "least_direct_gap_eV": 4.41, "least_direct_gap_at": "near k = (0.89, 0, −0.11)", "band_gap_with_spin_orbit_eV": 4.08}, "structure": {"cell": {"a": 11.983, "b": 3.611, "c": 6.317, "beta": 99.55}, "sites": [["Zn", "2a", 0, 0, 0], ["Zn", "2a", 0.2434, 0, 0.7345], ["Be", "2a", 0.4926, 0, 0.4851], ["Be", "2a", 0.7488, 0, 0.2483], ["S", "2a", 0.1962, 0, 0.0763], ["S", "2a", 0.4392, 0, 0.7849], ["S", "2a", 0.6717, 0, 0.5272], ["S", "2a", 0.9284, 0, 0.3209]], "relaxed_in": "r²SCAN", "starting_structure": "a calculated one from the Alexandria database"}, "ground_state": {"method": "r²SCAN", "program": "dft", "energy_above_hull_meV_per_atom": 23, "band_gap_eV": 3.49, "magnetic_order": "none"}, "notes_on_the_results": {"notes": ["Spin–orbit coupling doesn't change the gap in r²SCAN on this structure, and so is taken not to change HSE06's."], "on_the_method": {"known_error": "In our tests on crystals other than halides to which it gave 4 to 6 eV, HSE06 missed 14 measured band gaps by 0.4 eV on average, nearly always too narrow, and 28 edges of absorption by as much, either way."}}, "run_times": {"this_property": ["HSE06 single point with band energies (8 atoms, 36 k-points, bands at 3 k-points): 10 s on 16 vCPUs (AMD EPYC).", "r²SCAN+SOC single point with band energies (8 atoms, 80 k-points, with a search for the band edges over many further k-points): 26 s on 16 vCPUs (AMD EPYC).", "Together these used 9.6 vCPU-minutes.", "Of these, the runs added for a study of the band edges with spin–orbit coupling (methods run: r²SCAN+SOC) used 6.9 vCPU-minutes.", "A calculation may also rest on runs that weren't added for it."]}}